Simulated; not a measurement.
{"formula": "CsCeZnTe3", "space_group": "Cmcm", "property": "relaxed structure and formation energy", "method": {"name": "r²SCAN+rVV10", "program": "dft", "known_error": "On compounds with a large volume per atom in our tests, it missed measured formation enthalpies by 0.06 eV per atom and volumes by 1.7% on average. Its competing phases and elements may have used any of our builds. Put on one zero, their energies agreed within 0.13 meV per atom in nine of ten, but about one magnetic run in fifty ended in another state."}, "notes": ["A learned potential took the relaxation's first steps, and DFT finished it. No distortion of lower symmetry was looked for, except any that an order of spins or orbitals brings, so the crystal may be unstable against one.", "The values with spin–orbit coupling rest on a further run, with no atom moved and the spins started along c. All the others leave it out.", "The hull is built from a list of measured and predicted phases of these elements, in the same method. Most of those were relaxed by a learned potential and then loosely by DFT, which in a few left the potential's cell as it was.", "A label such as Te1 counts that element's sites, in the structure's order.", "The formation energy is relative to bcc Cs, fcc Ce, hcp Zn and trigonal Te.", "Our list of phases has no other structure of this formula, so none was compared.", "r²SCAN leaves the 4f electron of trivalent Ce at the Fermi level, which can make an insulator a metal. A partly filled 4f shell has several states in r²SCAN, and a calculation can end in one that is up to 0.1 eV per atom above the lowest.", "Its gap is called direct or indirect in the zone of the magnetic cell, which is twice as large as the crystal's primitive cell and folds its bands.", "r²SCAN+rVV10 can choose the wrong magnetic order, or give one to a crystal that really has none.", "The moment on Ce is the spin alone, without the orbital moment, which opposes the spin and is usually larger."], "caution": "Some of these results are doubtful; see the notes after them.", "structure": {"cell": {"a": 4.512, "b": 16.627, "c": 12.023}, "sites": [["Cs", "4c", 0, 0.258, 0.25], ["Ce", "4a", 0, 0, 0], ["Zn", "4c", 0, 0.5411, 0.25], ["Te", "4c", 0, 0.9427, 0.25], ["Te", "8f", 0, 0.3732, 0.5651]], "relaxed_in": "r²SCAN+rVV10", "before_relaxation": {"source": "a calculated one, made by putting other elements into a structure from the Materials Project or the Crystallography Open Database and relaxing it with the learned potential PET-OMat", "space_group": "Cmcm", "cell": {"a": 4.58, "b": 17.31, "c": 12.137}, "sites": [["Cs", "4c", 0, 0.2535, 0.25], ["Ce", "4a", 0, 0, 0], ["Zn", "4c", 0, 0.5339, 0.25], ["Te", "4c", 0, 0.94, 0.25], ["Te", "8f", 0, 0.3803, 0.5675]]}}, "values": {"formation_energy_eV_per_atom": -1.308, "energy_above_hull_meV_per_atom": 0, "cohesive_energy_eV_per_atom": 3.7, "band_gap_eV": 1.05, "gap_is_direct": true, "least_direct_gap_eV": 1.05, "density_g_per_cm3": 5.31, "volume_Å3_per_atom": 37.59, "magnetic_order": "antiferromagnetic", "kind_of_order_is_decided_in_this_method": false, "net_moment_μB_per_formula_unit": 0.0, "formation_energy_with_spin_orbit_eV_per_atom": -1.301, "band_gap_with_spin_orbit_eV": 1.0, "dimensions_of_bonding": 3, "is_polar": false, "nearest_neighbours_Å": {"Zn–Te": 2.64, "Ce–Te": 3.15, "Cs–Te": 3.81}, "neighbours": {"Cs": "8 Te (2 at 3.81, 4 at 3.85 and 2 at 4.24 Å) and 2 Zn at 4.25 Å", "Ce": "6 Te (2 at 3.15 and 4 at 3.19 Å) [CeTe₆ octahedron]", "Zn": "4 Te (2 at 2.64 and 2 at 2.79 Å) [ZnTe₄ tetrahedron, angles 108 to 115°]", "Te1": "2 Zn at 2.79 Å (108° apart), 2 Ce at 3.15 Å and 2 Cs at 3.81 Å", "Te2": "1 Zn at 2.64 Å, 2 Ce at 3.19 Å and 3 Cs (2 at 3.85 and 1 at 4.24 Å)"}, "shortest_distances_of_other_pairs_Å": {"Ce–Zn": 3.82}, "lowest_mixture_of_other_formulas": [{"formula": "CsCeTe2", "space_group": "R-3m", "share_of_atoms": 0.667, "formation_energy_eV_per_atom": -1.679, "structure_is_by_analogy": true}, {"formula": "ZnTe", "space_group": "F-43m", "share_of_atoms": 0.333, "formation_energy_eV_per_atom": -0.534, "structure_is_from": "the Materials Project"}], "energy_above_that_mixture_meV_per_atom": -11}, "notes_on_the_results": {"notes": ["Through its 6 Te, Ce shares edges with 2 Ce and 4 Zn, and corners with 2 Ce (Ce–Te–Ce 145°). Through its 4 Te, Zn shares edges with 4 Ce, and corners with 2 Zn (Zn–Te–Zn 108°). That count leaves out Cs.", "The relaxed crystal is itself among the listed phases, one built by analogy with a form of CsNdZnTe₃.", "The magnetic order is undecided, since the states that were compared may fill their orbitals differently.", "Beside the open 4f shell of trivalent Ce, the gap in r²SCAN+rVV10 usually opens at the 4f levels, and one of this size was typically a third of HSE06's in our tests."]}, "run_times": {"relaxation_and_ground_state": ["r²SCAN+rVV10 single point, 2 runs (12 atoms, spin-polarised): 1.7 min (40 k-points, light settings) and 8.9 min (24 k-points) on 4 vCPUs (Intel Xeon).", "r²SCAN+rVV10 single point, 11 runs (spin-polarised): from 25 s (24 atoms, 30 k-points, light settings) to 4.7 min (12 atoms, 96 k-points) on 16 vCPUs, summing to 23 min.", "r²SCAN+rVV10 relaxation, 2 runs (12 atoms, spin-polarised): 4.9 min (96 k-points, 2 steps) and 8.8 min (40 k-points, 8 steps) on 16 vCPUs (Intel Xeon).", "r²SCAN+rVV10 single point (12 atoms, 40 k-points, light settings): 16 s on 4 vCPUs (AMD EPYC).", "r²SCAN+rVV10 relaxation (24 atoms, 48 k-points, spin-polarised, 4 steps): 77 s on 16 vCPUs (Intel Xeon).", "r²SCAN+rVV10 single point with band energies, 4 runs (24 atoms, spin-polarised): from 35 s (48 k-points, bands at 8 k-points) to 2.2 min (48 k-points, bands at 52 k-points) on 16 vCPUs, summing to 5.6 min.", "r²SCAN+rVV10+SOC single point with band energies (24 atoms, 8 k-points, bands at 13 k-points): 2.0 min on 16 vCPUs (Intel Xeon).", "Together these used 13 vCPU-hours."]}}